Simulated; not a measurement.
{"formula": "Zr3NbZn2", "space_group": "Cmmm", "property": "electric field gradients and quadrupole couplings", "method": {"name": "r²SCAN", "program": "dft", "known_error": "In our tests on 74 crystals, 83 quadrupole couplings of various elements lay typically 10% from the measured ones, and within 25% four times in five, though small ones can be far off."}, "notes": ["The gradients are for atoms at rest. Vzz is the tensor's principal value of largest size. A coupling is the size of eQVzz/h, for the isotope's tabulated quadrupole moment Q (Stone, IAEA, INDC(NDS)-0833, 2021). A site's number counts its element's sites in the structure's order."], "caution": "Some of these results are doubtful; see the notes after them.", "structure": {"cell": {"a": 4.823, "b": 14.478, "c": 6.571}, "sites": [["Zr", "4k", 0, 0, 0.2494], ["Zr", "8n", 0, 0.3342, 0.249], ["Nb", "4i", 0, 0.166, 0], ["Zn", "2b", 0.5, 0, 0], ["Zn", "2c", 0.5, 0, 0.5], ["Zn", "4j", 0, 0.1668, 0.5]], "relaxed_in": "r²SCAN", "starting_structure": "a calculated one from the Alexandria database"}, "values": {"sites": {"Zr1": {"Vzz_1e21_V_per_m2": -2.65, "asymmetry": 0.13, "isotope": "91Zr", "quadrupole_coupling_size_MHz": 11.3, "highest_NQR_line_MHz": 3.37}, "Zr2": {"Vzz_1e21_V_per_m2": 1.92, "asymmetry": 0.02, "isotope": "91Zr", "quadrupole_coupling_size_MHz": 8.15, "highest_NQR_line_MHz": 2.45}, "Nb": {"Vzz_1e21_V_per_m2": 3.97, "asymmetry": 0.84, "Vzz_axis": "along c", "isotope": "93Nb", "quadrupole_coupling_size_MHz": 30.7, "highest_NQR_line_MHz": 4.82}, "Zn1": {"Vzz_1e21_V_per_m2": 1.49, "asymmetry": 0.37, "isotope": "67Zn", "quadrupole_coupling_size_MHz": 4.38, "highest_NQR_line_MHz": 1.28}, "Zn2": {"Vzz_1e21_V_per_m2": 1.07, "asymmetry": 0.93, "isotope": "67Zn", "quadrupole_coupling_size_MHz": 3.16, "highest_NQR_line_MHz": 0.846}, "Zn3": {"Vzz_1e21_V_per_m2": -1.57, "asymmetry": 0.06, "isotope": "67Zn", "quadrupole_coupling_size_MHz": 4.64, "highest_NQR_line_MHz": 1.39}}}, "ground_state": {"method": "r²SCAN", "program": "dft", "energy_above_hull_meV_per_atom": 58, "magnetic_order": "none"}, "notes_on_the_results": {"notes": ["By Löwdin's projections, Nb's d orbitals hold 4.63 electrons, and dxy + dx²−y² − (dxz + dyz)/2 − dz² is +0.01, with z along the axis of Vzz. These counts move charge from anions to cations, so they compare only between sites with like neighbours, and to about 0.03 electron. A positive imbalance makes Vzz more positive, but uneven p orbitals, which aren't counted, often outweigh it.", "At Zr1, Zr2, Zn1, Zn2 and Zn3, a coarser mesh of k-points may change the gradient by up to a quarter, or by 0.04 × 10²¹ V/m² where it is small.", "Where the asymmetry is near 1, Vzz's sign and axis say little."]}, "run_times": {"this_property": ["r²SCAN single point with electric field gradients, 2 runs (12 atoms): 8 s (420 k-points) and 14 s (900 k-points) on 16 vCPUs (AMD EPYC).", "r²SCAN single point (12 atoms, 420 k-points): 11 s on 16 vCPUs (AMD EPYC).", "Together these used 8.8 vCPU-minutes."]}}